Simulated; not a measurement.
{"formula": "ScNpCl6", "space_group": "C2/m", "property": "effective masses", "method": {"name": "r²SCAN+rVV10 without spin–orbit coupling or phonons, as the bare bands' conductivity masses, averaged over each edge's carriers at 300 K", "program": "The DFT code and BoltzTraP2 26.3.1"}, "notes": ["A carrier's mass is the harmonic mean over directions.", "The distance to the next band is the least at one k-point, among the states within 0.1 eV of the edge.", "A density-of-states mass is that of one band with both spins which would hold as many carriers.", "The moments are held in their order, which a real crystal may have lost at 300 K. Another order, even of nearly the same energy, can halve or double a heavy mass.", "In reality an actinide's 5f bands are much changed by spin–orbit coupling and by correlation, which are left out, so the figures for any edge that is made of them are only a rough guide.", "Coordinates of k are in the reciprocal axes of the conventional cell.", "The remaining notes are on the crystal's structure and ground state.", "A partly filled 5f shell has several states in r²SCAN, and a calculation can end in one that is up to 0.1 eV per atom above the lowest, with another gap and another ranking of the magnetic orders.", "The ground state's moments on neptunium are the spins alone, without the orbital moments that spin–orbit coupling brings. The real moments on neptunium, and their order, may be quite different, or they may vanish.", "r²SCAN puts the filled 5f levels of neptunium too high and the empty ones too low, so the real gap may be much wider than r²SCAN's, as it was by 1.5 to 2 eV in our tests of three dioxides.", "With spin–orbit coupling a gap in r²SCAN+rVV10 is usually too narrow, so it needn't be nearer the real one than the gap without.", "r²SCAN+rVV10 can choose the wrong magnetic order, or give one to a crystal that really has none."], "caution": "Some of these results are doubtful; see the notes after them.", "structure": {"cell": {"a": 6.585, "b": 10.761, "c": 6.449, "beta": 106.12}, "sites": [["Sc", "2a", 0, 0, 0], ["Np", "2d", 0, 0.5, 0.5], ["Cl", "4i", 0.2492, 0, 0.7725], ["Cl", "8j", 0.2188, 0.1611, 0.2377]], "relaxed_in": "r²SCAN+rVV10", "starting_structure": "a calculated one from the Alexandria database"}, "values": {"electron_mass_mₑ": 1.9, "electron_masses_by_direction_mₑ": {"at 4° from [101]": 1.1, "along b": 2.4, "at 3° from [10−1]": 5.1}, "electron_mass_within_layers_mₑ": 1.8, "electron_density_of_states_mass_mₑ": 2.0, "effective_density_of_conduction_states_at_300_K_per_cm3": 6.8e+19, "conduction_bottom_at": "zone-boundary point k = (0, 1, 0)", "distance_to_the_next_conduction_band_of_its_spin_eV": 0.06, "distance_to_the_conduction_bottom_of_the_other_spin_eV": 0.16, "hole_mass_mₑ": 7.0, "hole_masses_by_direction_mₑ": {"at 2° from [10−1]": 2.8, "at 3° from [101]": 18, "along b": 46}, "hole_mass_within_layers_mₑ": 4.9, "hole_density_of_states_mass_mₑ": 4.5, "effective_density_of_valence_states_at_300_K_per_cm3": 2.4e+20, "valence_top_at": "Γ", "distance_to_the_next_valence_band_of_its_spin_eV": 0.05, "distance_to_the_valence_top_of_the_other_spin_eV": 2.4}, "ground_state": {"method": "r²SCAN+rVV10", "program": "dft", "energy_above_hull_meV_per_atom": 87, "magnetic_order": "ferromagnetic", "kind_of_order_is_decided_in_this_method": false}, "notes_on_the_results": {"notes": ["The gap of these bands, 1.54 eV, is well under HSE06's, 2.93, so their edges may be other states than the real ones, or have other shapes.", "The remaining notes are on the crystal's structure and ground state.", "The magnetic order is undecided, since the lowest states are too close to rank with confidence.", "The gap depends on the order: in r²SCAN+rVV10 and on the same k-points, another state, with opposed spins and no net moment, has a gap that is 0.10 eV wider."], "on_the_method": {"known_error": "We have no test on magnets or on bands as narrow as its holes', whose masses depend strongly on the functional, and whose real carriers often hop as small polarons."}}, "run_times": {"this_property": ["r²SCAN+rVV10 single point with band energies, 5 runs (8 atoms, 192 k-points, spin-polarised): from 24 s (bands at 75 k-points) to 99 s (bands at 320 k-points) on 16 vCPUs, summing to 6.2 min.", "BoltzTraP2, band interpolation and Boltzmann transport (8 atoms, 11 bands, 595 irreducible k-points): 9 s on 4 vCPUs (AMD EPYC).", "Together these used 99 vCPU-minutes."]}}